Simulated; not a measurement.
{"formula": "ScZnGe2", "space_group": "I4/mmm", "property": "orbital make-up of the electronic states", "method": {"name": "r²SCAN, with Löwdin's projections of the states", "program": "our DFT code", "known_error": "In our tests on 61 crystals, our DFT code and VASP agreed within 0.05 eV on a centre and 1 point on a share nine times in ten, but another choice of orbitals often changes a share by 10 to 60% of itself, and typically moves a centre by 0.1 eV, or by 0.3 for an early metal's d and 0.7 for a metal's p."}, "notes": ["Our DFT code projects the states on free atoms' orbitals, made orthogonal by Löwdin's method, and our own script averages over energy, so counts and shares are approximate.", "A shell's centre is the mean energy of the middle 80% of its filled states, over all its element's atoms, and its marks are the means around their 10% and 90% points. Its count includes its share of the bonds, so a formally empty shell has one too.", "In our tests against measurement (in arXiv:1505.05245 and arXiv:2007.11150), r²SCAN put the d states of Zn and Cd 1.6 to 3.2 eV too high.", "Energies are from the Fermi level, and states are counted down to −17 eV. A shell may have gaps between its marks, so its centre is a mean and needn't be a level. Weight in a distant band can pull a mark far out, and the centre too.", "Densities of states are of both spins, and are converged to about 5%, except beside narrow peaks and in dips. Those at the Fermi level are averaged over about 0.1 eV, so beside a steep edge they take in its tail.", "The rest of the states lies in shells that aren't named, such as most elements' outer s, or in no orbital, as between the atoms. Most metals' empty p shells aren't projected on, so their neighbours' counts and shares take in part of that weight.", "The d shell of Sc is wide enough to take in part of the neighbours' states, so its weight in the filled states and at the Fermi level can be too high."], "structure": {"cell": {"a": 3.898, "c": 18.15}, "sites": [["Sc", "4e", 0, 0, 0.1152], ["Zn", "4d", 0, 0.5, 0.25], ["Ge", "4c", 0, 0.5, 0], ["Ge", "4e", 0, 0, 0.3465]], "relaxed_in": "r²SCAN", "starting_structure": "a calculated one from the Alexandria database"}, "values": {"filled_shells": {"Sc 3d": {"electrons_per_atom": 2.1, "centre_eV": -2.31, "lower_mark_eV": -7.3, "upper_mark_eV": -0.5}, "Zn 3d": {"electrons_per_atom": 9.9, "centre_eV": -7.84, "lower_mark_eV": -8.3, "upper_mark_eV": -7.4}, "Ge 4s": {"electrons_per_atom": 1.5, "centre_eV": -8.56, "lower_mark_eV": -11.1, "upper_mark_eV": -3.6}, "Ge 4p": {"electrons_per_atom": 3.0, "centre_eV": -3.21, "lower_mark_eV": -7.7, "upper_mark_eV": -0.8}}, "states_at_the_fermi_level_per_eV_per_atom": 0.29, "mean_states_per_eV_per_atom_in_ranges_from_the_fermi_level": {"−1.5 to 0 eV": 0.42, "−0.3 to 0 eV": 0.28, "0 to 0.3 eV": 0.3, "0 to 1.5 eV": 0.29}, "shares_at_the_fermi_level_percent": {"Ge 4p": 55, "Sc 3d": 30, "Ge 4s": 6, "Zn 3d": 1, "the rest": 8}, "states_at_the_fermi_level_per_eV_per_atom_of_its_element": {"Sc 3d": 0.35, "Zn 3d": 0.012, "Ge 4s": 0.037, "Ge 4p": 0.32}}, "ground_state": {"method": "r²SCAN", "program": "our DFT code", "energy_above_hull_meV_per_atom": 49, "magnetic_order": "none"}, "notes_on_the_results": {"notes": ["Within 1.5 eV of the Fermi level the density of states, per eV and atom and averaged over about 0.1 eV, is highest (0.58) at the lower end of that range. Within 1.5 eV of the Fermi level it is lowest (0.20) at +0.80 eV."]}, "run_times": {"this_property": ["Our DFT code, r²SCAN single point with density of states (8 atoms, 9×9×9 k-mesh, 17×17×17 k-mesh for the density of states): 19 s on 16 vCPUs (AMD EPYC)."]}}